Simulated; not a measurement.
{"formula": "Tl3Sm2HoTe6", "space_group": "C2/m", "property": "electric field gradients and quadrupole couplings", "method": {"name": "r²SCAN+rVV10", "program": "our DFT code", "known_error": "In our tests on 74 crystals, 83 quadrupole couplings of various elements lay typically 10% from the measured ones, and within 25% four times in five, though small ones can be far off."}, "notes": ["The gradients are for atoms at rest. Vzz is the tensor's principal value of largest size. A site's number counts its element's sites in the structure's order.", "Spin–orbit coupling is left out, which can move the gradients at and beside Tl and Te. In our tests it moved some heavy elements' by next to nothing, and Bi's in Bi₂Se₃ by over half.", "We haven't compared a gradient at Tl1 and Tl2 with measurement, so the known error doesn't cover it.", "The remaining notes are on the crystal's structure and ground state.", "Sm and Ho are calculated as trivalent, with their 4f electrons held in the core, so those moments and levels are left out. Their PAW files are pslibrary's, regenerated with an added f projector that was set by agreement with VASP.", "Sm's empty 4f level may really lie below the conduction band, and narrow the gap.", "Without spin–orbit coupling, a narrow gap in r²SCAN+rVV10 of a compound of Sb, Te, Hg or Tl can be too wide as well as too narrow.", "With spin–orbit coupling a gap in r²SCAN+rVV10 is usually too narrow, so it needn't be nearer the real one than the gap without.", "The ground state's values with spin–orbit coupling are our DFT code's without it, plus the changes that VASP finds in r²SCAN, since our DFT code can't add it with our PAW files that hold 4f electrons in the core."], "caution": "The crystal's structure or ground state is in some doubt; see the notes after the results.", "values": {"sites": {"Tl1": {"Vzz_1e21_V_per_m2": -3.47, "asymmetry": 0.63}, "Tl2": {"Vzz_1e21_V_per_m2": -3.09, "asymmetry": 0.19}, "Sm": {"Vzz_1e21_V_per_m2": null}, "Ho": {"Vzz_1e21_V_per_m2": null}, "Te1": {"Vzz_1e21_V_per_m2": 3.43, "asymmetry": 0.18, "Vzz_axis": "at 49° to its shortest bond (to Ho)"}, "Te2": {"Vzz_1e21_V_per_m2": 3.37, "asymmetry": 0.14, "Vzz_axis": "at 49° to its shortest bond (to Ho)"}}}, "structure": {"cell": {"a": 7.701, "b": 13.337, "c": 8.482, "beta": 107.61}, "sites": [["Tl", "2a", 0, 0, 0], ["Tl", "4g", 0, 0.3312, 0], ["Sm", "4h", 0, 0.1663, 0.5], ["Ho", "2d", 0, 0.5, 0.5], ["Te", "4i", 0.2459, 0, 0.7195], ["Te", "8j", 0.2362, 0.3363, 0.7176]], "relaxed_in": "r²SCAN+rVV10", "starting_structure": "a calculated one from the Alexandria database"}, "ground_state": {"method": "r²SCAN+rVV10", "program": "our DFT code", "energy_above_hull_meV_per_atom": 1, "magnetic_order_without_4f_moments": "none"}, "notes_on_the_results": {"notes": ["In 10²¹ V/m², Vzz comes out as −0.34 (asymmetry 0.62) at Sm and −1.65 (asymmetry 0.37) at Ho. That isn't given as a value, since the 4f electrons are frozen as a round shell, which leaves out their own gradient.", "By Löwdin's projections, Te1's p orbital along the axis of Vzz holds 1.50 electrons, and the two across it 1.54 each on average; Te2's p orbital along the axis of Vzz holds 1.50 electrons, and the two across it 1.54 each on average. These counts move charge from anions to cations, so they compare only between sites with like neighbours, and to about 0.03 electron. In our tests an imbalance of under 0.2 electron followed the gradient poorly.", "The remaining notes are on the crystal's structure and ground state.", "The ground state's band edges weren't searched for again with spin–orbit coupling, so its gap with that may be too wide."]}, "run_times": {"this_property": ["Our DFT code, r²SCAN+rVV10 single point with electric field gradients (12 atoms, 100 k-points): 6 s on 16 vCPUs (AMD EPYC).", "Our DFT code, r²SCAN+rVV10 single point (12 atoms, 100 k-points): 9 s on 16 vCPUs (AMD EPYC).", "Together these used 4.0 vCPU-minutes."]}}